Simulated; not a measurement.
{"formula": "RbK2InBr4", "space_group": "P2/m", "property": "electric field gradients and quadrupole couplings", "method": {"name": "r²SCAN+rVV10", "program": "dft", "known_error": "In our tests on 74 crystals, 83 quadrupole couplings of various elements lay typically 10% from the measured ones, and within 25% four times in five, though small ones can be far off."}, "notes": ["The gradients are for atoms at rest. Vzz is the tensor's principal value of largest size. A coupling is the size of eQVzz/h, for the isotope's tabulated quadrupole moment Q (Stone, IAEA, INDC(NDS)-0833, 2021). A site's number counts its element's sites in the structure's order.", "Spin–orbit coupling is left out, which can move the gradients at and beside In. In our tests it moved some heavy elements' by next to nothing, and Bi's in Bi₂Se₃ by over half.", "The remaining notes are on the crystal's structure and ground state.", "The gap of a halide in r²SCAN+rVV10 is typically 25 to 35% too narrow, by our tests."], "caution": "Some of these results are doubtful; see the notes after them.", "structure": {"cell": {"a": 8.073, "b": 4.672, "c": 8.165, "beta": 109.28}, "sites": [["Rb", "1a", 0, 0, 0], ["K", "1f", 0, 0.5, 0.5], ["K", "1g", 0.5, 0, 0.5], ["In", "1e", 0.5, 0.5, 0], ["Br", "2m", 0.2515, 0, 0.7423], ["Br", "2n", 0.258, 0.5, 0.2602]], "relaxed_in": "r²SCAN+rVV10", "starting_structure": "a calculated one from the Alexandria database"}, "values": {"sites": {"Rb": {"Vzz_1e21_V_per_m2": -0.58, "asymmetry": 0.79, "isotope": "87Rb", "quadrupole_coupling_size_MHz": 1.86, "highest_NQR_line_MHz": 1.02}, "K1": {"Vzz_1e21_V_per_m2": -0.184, "asymmetry": 0.93, "isotope": "39K", "quadrupole_coupling_size_MHz": 0.269, "highest_NQR_line_MHz": 0.152}, "K2": {"Vzz_1e21_V_per_m2": -0.151, "asymmetry": 0.98, "isotope": "39K", "quadrupole_coupling_size_MHz": 0.219, "highest_NQR_line_MHz": 0.126}, "In": {"Vzz_1e21_V_per_m2": -0.55, "asymmetry": 0.01, "isotope": "115In", "quadrupole_coupling_size_MHz": 10.3, "highest_NQR_line_MHz": 1.71}, "Br1": {"Vzz_1e21_V_per_m2": -3.73, "asymmetry": 0.19, "Vzz_axis": "along its bonds to K and Rb", "isotope": "79Br", "quadrupole_coupling_size_MHz": 27.9, "highest_NQR_line_MHz": 14.0}, "Br2": {"Vzz_1e21_V_per_m2": 3.85, "asymmetry": 0.0, "Vzz_axis": "along its bonds to In and K", "isotope": "79Br", "quadrupole_coupling_size_MHz": 28.8, "highest_NQR_line_MHz": 14.4}}}, "ground_state": {"method": "r²SCAN+rVV10", "program": "dft", "energy_above_hull_meV_per_atom": 29, "magnetic_order": "none"}, "notes_on_the_results": {"notes": ["By Löwdin's projections, Br1's p orbital along the axis of Vzz holds 1.92 electrons, and the two across it 1.86 each on average; Br2's p orbital along the axis of Vzz holds 1.86 electrons, and the two across it 1.93 each on average. These counts move charge from anions to cations, so they compare only between sites with like neighbours, and to about 0.03 electron. In our tests an imbalance of under 0.2 electron followed the gradient poorly.", "Where the asymmetry is near 1, Vzz's sign and axis say little."]}, "run_times": {"this_property": ["r²SCAN+rVV10 single point with electric field gradients (8 atoms, 140 k-points): 17 s on 4 vCPUs (Intel Xeon).", "r²SCAN+rVV10 single point (8 atoms, 140 k-points): 24 s on 4 vCPUs (Intel Xeon).", "Together these used 2.7 vCPU-minutes."]}}